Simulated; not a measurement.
{"formula": "PtSe2", "space_group": "P-3m1", "property": "an insulator's gap by self-consistent GW, the same whatever the starting functional", "method": {"name": "QSGW, starting from the crystal as relaxed in r²SCAN", "program": "VASP 6.6.1; our DFT code", "as_run": ["QSGW, by VASP on top of our DFT code's G₀W₀, on the structure that r²SCAN relaxed in our DFT code, without spin–orbit coupling or phonons. Starting from HSE06, the levels and orbitals are iterated in both G and the screening."], "by_quantity": ["band gap, least direct gap: QSGW"], "in_general": "Quasiparticle self-consistent GW iterates the levels and orbitals until they reproduce themselves, so it doesn't depend on the starting functional. Its screening lacks the attraction between electrons and holes and is too weak, so its gaps were 0.55 eV wider than measured ones on average over 154 crystals (Großmann and colleagues, 2025). Spin–orbit coupling and phonons, which both narrow gaps, are left out. Our DFT code calculates the first step and VASP the further cycles. Our own scripts extrapolate the first step in plane waves and k-points, add the cycles' change, corrected for their coarse mesh, and interpolate onto denser bands."}, "notes": ["QSGW, by VASP on top of our DFT code's G₀W₀, on the structure that r²SCAN relaxed in our DFT code, without spin–orbit coupling or phonons. Starting from HSE06, the levels and orbitals are iterated in both G and the screening.", "Spin–orbit coupling on Pt can narrow the gap by tenths of an eV or more where its p or d states form a band edge, above all a degenerate one."], "structure": {"cell": {"a": 3.717, "c": 5.831}, "sites": [["Pt", "1a", 0, 0, 0], ["Se", "2d", "1/3", "2/3", 0.2249]], "relaxed_in": "r²SCAN", "starting_structure": "a measured one from the Crystallography Open Database"}, "values": {"band_gap_by_QSGW_in_eV": 0.99, "least_direct_gap_by_QSGW_in_eV": 1.37}, "notes_on_the_results": {"notes": ["Band gap by QSGW: 0.99 eV, indirect, from a point near k = (0.01, 0.11, 0.05) to a point near k = (0, 0.27, 0.32). The least direct gap is 1.37 eV, at a point near k = (0, 0.25, 0.27). Here k is in the reciprocal axes of the conventional cell.", "Between the two edge states HSE06 gives a gap of 0.85 eV, one step of GW from it gives 1.05 and QSGW gives 0.99."], "on_the_method": {"caveats": ["The numerical error is about ±0.20 eV, its largest part from the last cycles' scatter."], "uncertainty_of_the_calculation": {"band gap": "0.2 eV"}}}, "run_times": {"this_calculation": ["Our DFT code, G₀W₀@HSE06 quasiparticle energies with their ground state (3 atoms, 108 k-points, 183 bands, 100 eV screening cutoff): 2.7 min on 4 vCPUs (AMD EPYC).", "Our DFT code, G₀W₀@HSE06 quasiparticle energies with their ground state (3 atoms, 243 k-points, 183 bands, 100 eV screening cutoff): 3.8 min on 16 vCPUs (Intel Xeon).", "Our DFT code, G₀W₀@r²SCAN quasiparticle energies with their ground state, 4 runs (3 atoms, 9 k-points): from 3 s (183 bands, 100 eV screening cutoff) to 1.8 min (1,292 bands, 400 eV screening cutoff) on 4 vCPUs (AMD EPYC), summing to 2.4 min.", "Our DFT code, r²SCAN single point with band energies, 2 runs (3 atoms, 450 k-points): 2 s (bands at 3 k-points) and 3 s (bands at 42 k-points) on 4 vCPUs (AMD EPYC)."]}}